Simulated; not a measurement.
{"formula": "MnNbMoO6", "space_group": "P4_2nm", "property": "magnetic ordering temperature, exchange couplings and magnons", "method": {"name": "r²SCAN+U (U = 1.7 eV on Mn and 2.7 eV on Mo) fit to collinear orders' energies, with a classical Monte Carlo", "program": "The DFT code and UppASD 6.0.2", "known_error": "On oxides and fluorides with a U it was mostly too low, and came within a quarter of the measured ordering temperature for 7 of 9 in our first test but only 1 of 11 in a second, where it gave 0.1 to 2 times the measured one, and it was far too high for a ferromagnetic iodide."}, "notes": ["The couplings are from the energies of collinear orders, with the relaxed crystal held. 21 runs were made, in cells of up to 36 atoms. The k-meshes have 54 to 100 points.", "The magnons are from linear spin-wave theory without anisotropy.", "The Curie–Weiss temperature is much rougher than an ordering temperature, and can have the wrong sign where couplings compete.", "A coupling's neighbours are the number of such pairs that an atom of its first site has, on average.", "With a U the couplings and magnons may still be too strong. Classical spins order too low, which can hide that in the temperature.", "The remaining notes are on the crystal's structure and ground state.", "The gap in r²SCAN+U may be too narrow, but a U on Mo or W can also open a gap in a crystal that is really a metal.", "r²SCAN+U can choose the wrong magnetic order, or give one to a crystal that really has none."], "structure": {"cell": {"a": 4.697, "c": 9.436}, "sites": [["Mn", "2a", 0, 0, 0], ["Nb", "2a", 0, 0, 0.3413], ["Mo", "2a", 0, 0, 0.6666], ["O", "4c", 0.1898, 0.1898, 0.499], ["O", "4c", 0.2081, 0.2081, 0.8225], ["O", "4c", 0.215, 0.215, 0.1787]], "relaxed_in": "r²SCAN+U (U = 1.7 eV on Mn and 2.7 eV on Mo)", "starting_structure": "a calculated one from the Alexandria database"}, "values": {"neel_temperature_K": 145, "mean_field_temperature_K": 216, "curie_weiss_temperature_K": 5.5, "model_keeps_the_order": true, "magnon_bandwidth_meV": 118, "fastest_magnon_speed_km_per_s": 6.7, "mean_spins_with_what_they_induce_μB": {"Mn": 5.0, "Mo": 1.0}, "chief_couplings": [{"pair": "Mn–Mo", "distance_Å": 3.15, "neighbours": 1, "spins": "opposed", "J_meV": -9.2}, {"pair": "Mn–Mo", "distance_Å": 3.67, "neighbours": 2, "spins": "parallel", "J_meV": 13.9}, {"pair": "Mn–Mo", "distance_Å": 3.67, "neighbours": 2, "spins": "opposed", "J_meV": -10.1}, {"pair": "Mn–Mo", "distance_Å": 5.65, "neighbours": 4, "spins": "parallel", "J_meV": 0.7}, {"pair": "Mn–Mn", "distance_Å": 4.7, "neighbours": 4, "spins": "opposed", "J_meV": 0.46}, {"pair": "Mn–Mn", "distance_Å": 5.77, "neighbours": 4, "spins": "parallel", "J_meV": 0.33}, {"pair": "Mn–Mn", "distance_Å": 5.77, "neighbours": 4, "spins": "opposed", "J_meV": 0.2}, {"pair": "Mn–Mn", "distance_Å": 6.64, "neighbours": 2, "spins": "parallel", "J_meV": -1.5}, {"pair": "Mo–Mo", "distance_Å": 4.7, "neighbours": 4, "spins": "opposed", "J_meV": 0.7}, {"pair": "Mo–Mo", "distance_Å": 5.77, "neighbours": 4, "spins": "parallel", "J_meV": -0.26}]}, "ground_state": {"method": "r²SCAN+U", "program": "dft", "energy_above_hull_meV_per_atom": 52, "magnetic_order": "antiferromagnetic"}, "notes_on_the_results": {"notes": ["They are fitted to E = −Σ J e·e over pairs of unit vectors, so a positive J favours parallel spins. There are 14 couplings, out to 7.4 Å, which take in those of longer bonds. Of the couplings, 4 are too small to tell from none, and taken as none. The fit has no separate term for 3 bonds within that reach, the shortest at 6.64 Å, so their couplings are either missing or taken in by others. The fit misses the energies by 0.11 meV per spin, where those energies span 60 meV per spin.", "All of one atom's couplings add up to: Mn +55.5, Mo +56.2 meV. In such a sum each counts as positive where it favours this order. In the model, parallel spins lie 27 meV per spin above this order, with the structure held.", "In the model this order is stable against every small turn, so no spiral, canting or other order lies lower.", "With the same couplings, quantum spins that all had one S would have mean-field and Curie–Weiss temperatures (S + 1)/S times as large as these classical ones. But the model's moments differ in size, and if the real spins do too, no such factor holds."]}, "run_times": {"this_property": ["r²SCAN+U single point, 16 runs (36 atoms, spin-polarised): from 25 s (75 k-points) to 42 s (54 k-points) on 16 vCPUs (AMD EPYC), summing to 8.9 min.", "r²SCAN+U single point, 5 runs (18 atoms, 100 k-points, spin-polarised): 29 to 45 s each on 4 vCPUs (AMD EPYC), summing to 3.1 min.", "UppASD, classical Heisenberg Monte Carlo temperature scan with the model's ground state and spin waves (8 spins and 80 couplings per cell, supercells of some thousands of spins): 24 s on 16 vCPUs (AMD EPYC).", "Together these used 2.7 vCPU-hours."]}}